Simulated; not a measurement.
{"formula": "InGa3N4", "space_group": "P-43m", "property": "point defect", "of": {"defect": "N on In's site"}, "method": {"name": "HSE06 supercell at one k-point, with the atoms held where r²SCAN left them after a search in PBEsol, and corrected for its size", "program": "VASP 6.6.1, with our DFT code for the band gap and the permittivities, and pydefect 0.10.1 for the correction", "known_error": "This sort of defect wasn't checked systematically, but donors' levels deeper than 0.1 eV were 0.3 eV from measured ones on average, and anion vacancies' 0.5 eV."}, "notes": ["Charges from +2 to 0 were calculated, in a supercell of 72 atoms whose images lie 10.3 Å apart. There, at one mean-value k-point, away from Γ, VASP relaxed eleven defect structures with PBEsol, and then, with r²SCAN, the best at each charge that the defect held. A relaxation stops, often at its first step in the second functional, once it is predicted to gain under 4 meV more in the first or 8 meV in the second, and that gain is counted. One that runs out of steps may have up to 50 meV left. The size correction (after Kumagai and Oba) uses a static permittivity of 11.0.", "Only the nearest neighbours are listed, so longer bonds may be left out.", "The remaining notes are on the crystal's structure and ground state.", "The gap in r²SCAN is typically 20 to 30% too narrow, by our tests."], "caution": "Some of these results are doubtful; see the notes after them.", "values": {"host_band_gap_eV": 2.14, "stable_charges": [2, 1, 0], "further_charges_may_be_stable": true, "transition_levels": [{"charges": "+2/+1", "above_valence_band_eV": 0.78, "below_conduction_band_eV": 1.36}, {"charges": "+1/0", "above_valence_band_eV": 2.04, "below_conduction_band_eV": 0.1}]}, "structure": {"cell": {"a": 4.623}, "sites": [["In", "1a", 0, 0, 0], ["Ga", "3c", 0, 0.5, 0.5], ["N", "4e", 0.2645, 0.2645, 0.2645]], "relaxed_in": "r²SCAN", "starting_structure": "a calculated one from the Alexandria database"}, "ground_state": {"method": "r²SCAN", "program": "our DFT code", "energy_above_hull_meV_per_atom": 55, "magnetic_order": "none"}, "notes_on_the_results": {"notes": ["VASP then ran HSE06 on three of the defect's structures and on the perfect cell, with the atoms held. Those are the states that were stable in r²SCAN or might become so, and the hybrid hasn't tested any other charge. The valence-band top is the perfect cell's highest level, moved by r²SCAN's step from its k-point to the true top, and the gap of 2.1 eV is HSE06's by our DFT code.", "As the Fermi level rises through the gap, the defect's charge goes from +2 to +1, then 0. (+2/+1) lies 0.78 eV above the valence-band top and 1.36 eV below the conduction-band bottom. (+1/0) lies 2.04 eV above the valence-band top and 0.10 eV below the conduction-band bottom. No negative state was found to be stable in the gap.", "Counting from the valence-band top, the study from r²SCAN's energies, in the same gap, has (+2/+1) at 0.67 eV; (+1/0) at 2.05 eV.", "At a charge of +2, it has 4 N at 1.54 to 1.58 Å, where In had 4 N at 2.12 Å. At a charge of +1, with one unpaired electron and 79% of the atoms' spin on two N, it has 3 N at 1.48 Å, where In had 4 N at 2.12 Å (of which 1 N is now 2.45 Å away), and lies 0.3 Å off the site. At a charge of 0, it has 3 N at 1.52 Å, where In had 4 N at 2.12 Å (of which 1 N is now 2.97 Å away), and lies 0.9 Å off the site.", "No run was made at a negative charge, since the search stops where PBEsol shows no level of the defect's own for more electrons, so such a state isn't ruled out."]}, "run_times": {"this_property": ["Our DFT code, r²SCAN single point (8 atoms, 5×5×5 k-mesh): 5 s on 4 vCPUs (Intel Xeon Platinum 8375C).", "Our DFT code, HSE06 single point (8 atoms, 128 k-points): 11 s on 16 vCPUs (AMD EPYC).", "Our DFT code, r²SCAN single point with band energies (8 atoms, 256 k-points, bands at 4 k-points): 3 s on 4 vCPUs (Intel Xeon 6975P-C).", "Our DFT code, r²SCAN DFPT Γ-point phonons, permittivity and Born charges with their ground state (8 atoms, 256 k-points, further k-points of its own for the field's response): 55 s on 4 vCPUs (Intel Xeon 6975P-C).", "pydefect, finite-size charge corrections, 10 runs: 2 s each on 4 vCPUs (AMD EPYC), summing to 20 s.", "Its runs, timed or not, include those on the perfect crystal, and the semilocal search for the defect's structures."]}}